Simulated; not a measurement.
{"series": "on α-cristobalite SiO₂(101) with 4.9 single silanols per nm²: first SiMe₃(NMe₂) binds at O–H and loses NMe₂ as HNMe₂; and in this step MCl₃ displaces the grafted silyl group, which leaves with Cl", "what_changes": "the central atom M", "about": "These values are gathered from the members' own records, and the series may have further members that aren't given here. A pair of members is compared in the methods that have both. The methods disagree on it if two put it in opposite orders, each by more than any stated margin, and it's otherwise too close to tell if one is within that margin. Signs are counted likewise. A percentage is null where the mean size is within the margin. Agreement between methods doesn't show that they're right.", "quantities": [{"quantity": "the barrier from the lowest earlier minimum on the surface to the saddle, in eV", "methods_and_checks": ["Plane-wave PAW DFT on slabs in the DFT code, with no zero-point terms. A learned potential proposed the structures, r²SCAN+rVV10 converged them, and any other method is a single point on those. This sort of step hasn't been checked against measurements. Where 17 of our saddles' energies from the gas were set against experiments, mostly for small molecules on silicon and metals, r²SCAN+rVV10 was off by 0.38 eV on average (70% of their mean size), and too low in 16. On the same structures the error was 0.30 eV (55%) in rev-vdW-DF2, 0.28 eV (51%) in RPBE. RPBE has no dispersion term, so can put a state that dispersion binds, as it does a large adsorbed molecule, far too high. The methods' agreement is therefore also counted without it. A value “on a cluster” is a hybrid's on the slab, corrected to the named method on a cluster that is cut from it, and so isn't independent of that hybrid's."], "members": [{"member": "Al (monomer)", "note": "Its own record lists a doubt.", "r²SCAN+rVV10": 1.33, "CCSD(T) on a cluster": 1.43, "HSE06-D3(BJ)": 1.39, "rev-vdW-DF2": 1.22, "RPBE": 1.28, "ωB97M-V": 1.33}, {"member": "B", "r²SCAN+rVV10": 1.79, "CCSD(T) on a cluster": 1.78, "HSE06-D3(BJ)": 1.93, "rev-vdW-DF2": 1.81, "RPBE": 2.29, "ωB97M-V": 1.74}], "agreement": {"margin": 0.03, "all methods but CCSD(T) on a cluster and RPBE": {"on_each_member's_sign": {"agree": 2, "disagree": 0}, "on_each_pair's_order": {"agree": 1, "disagree": 0}}, "all methods": {"on_each_member's_sign": {"agree": 2, "disagree": 0}, "on_each_pair's_order": {"agree": 1, "disagree": 0}}, "HSE06-D3(BJ) against r²SCAN+rVV10": {"on_each_member's_sign": {"agree": 2, "disagree": 0}, "on_each_pair's_order": {"agree": 1, "disagree": 0}, "mean_difference": 0.1, "mean_absolute_difference_as_percent_of_the_mean_size": 6.4, "mean_absolute_difference_in_changes_between_members_as_percent_of_their_mean_size": 17.4}, "rev-vdW-DF2 against r²SCAN+rVV10": {"on_each_member's_sign": {"agree": 2, "disagree": 0}, "on_each_pair's_order": {"agree": 1, "disagree": 0}, "mean_difference": -0.045, "mean_absolute_difference_as_percent_of_the_mean_size": 4.2, "mean_absolute_difference_in_changes_between_members_as_percent_of_their_mean_size": 28.3}, "ωB97M-V against r²SCAN+rVV10": {"on_each_member's_sign": {"agree": 2, "disagree": 0}, "on_each_pair's_order": {"agree": 1, "disagree": 0}, "mean_difference": -0.025, "mean_absolute_difference_as_percent_of_the_mean_size": 1.6, "mean_absolute_difference_in_changes_between_members_as_percent_of_their_mean_size": 10.9}, "CCSD(T) on a cluster against r²SCAN+rVV10": {"on_each_member's_sign": {"agree": 2, "disagree": 0}, "on_each_pair's_order": {"agree": 1, "disagree": 0}, "mean_difference": 0.045, "mean_absolute_difference_as_percent_of_the_mean_size": 3.5, "mean_absolute_difference_in_changes_between_members_as_percent_of_their_mean_size": 23.9}, "RPBE against r²SCAN+rVV10": {"on_each_member's_sign": {"agree": 2, "disagree": 0}, "on_each_pair's_order": {"agree": 1, "disagree": 0}, "mean_difference": 0.225, "mean_absolute_difference_as_percent_of_the_mean_size": 17.6, "mean_absolute_difference_in_changes_between_members_as_percent_of_their_mean_size": 119.6}}}, {"quantity": "the largest rise on the whole way from the reactants to the products, any desorption included, in eV", "methods_and_checks": ["Plane-wave PAW DFT on slabs in the DFT code, with no zero-point terms. A learned potential proposed the structures, r²SCAN+rVV10 converged them, and any other method is a single point on those. This sort of step hasn't been checked against measurements. Where 17 of our saddles' energies from the gas were set against experiments, mostly for small molecules on silicon and metals, r²SCAN+rVV10 was off by 0.38 eV on average (70% of their mean size), and too low in 16. On the same structures the error was 0.30 eV (55%) in rev-vdW-DF2, 0.28 eV (51%) in RPBE. RPBE has no dispersion term, so can put a state that dispersion binds, as it does a large adsorbed molecule, far too high. The methods' agreement is therefore also counted without it. A value “on a cluster” is a hybrid's on the slab, corrected to the named method on a cluster that is cut from it, and so isn't independent of that hybrid's."], "members": [{"member": "Al (monomer)", "note": "Its own record lists a doubt.", "r²SCAN+rVV10": 1.33, "CCSD(T) on a cluster": 1.43, "HSE06-D3(BJ)": 1.39, "rev-vdW-DF2": 1.22, "RPBE": 1.28, "ωB97M-V": 1.33}, {"member": "B", "r²SCAN+rVV10": 1.79, "CCSD(T) on a cluster": 1.78, "HSE06-D3(BJ)": 1.93, "rev-vdW-DF2": 1.81, "RPBE": 2.65, "ωB97M-V": 1.74}], "agreement": {"margin": 0.03, "all methods but CCSD(T) on a cluster and RPBE": {"on_each_member's_sign": {"agree": 2, "disagree": 0}, "on_each_pair's_order": {"agree": 1, "disagree": 0}}, "all methods": {"on_each_member's_sign": {"agree": 2, "disagree": 0}, "on_each_pair's_order": {"agree": 1, "disagree": 0}}, "HSE06-D3(BJ) against r²SCAN+rVV10": {"on_each_member's_sign": {"agree": 2, "disagree": 0}, "on_each_pair's_order": {"agree": 1, "disagree": 0}, "mean_difference": 0.1, "mean_absolute_difference_as_percent_of_the_mean_size": 6.4, "mean_absolute_difference_in_changes_between_members_as_percent_of_their_mean_size": 17.4}, "rev-vdW-DF2 against r²SCAN+rVV10": {"on_each_member's_sign": {"agree": 2, "disagree": 0}, "on_each_pair's_order": {"agree": 1, "disagree": 0}, "mean_difference": -0.045, "mean_absolute_difference_as_percent_of_the_mean_size": 4.2, "mean_absolute_difference_in_changes_between_members_as_percent_of_their_mean_size": 28.3}, "ωB97M-V against r²SCAN+rVV10": {"on_each_member's_sign": {"agree": 2, "disagree": 0}, "on_each_pair's_order": {"agree": 1, "disagree": 0}, "mean_difference": -0.025, "mean_absolute_difference_as_percent_of_the_mean_size": 1.6, "mean_absolute_difference_in_changes_between_members_as_percent_of_their_mean_size": 10.9}, "CCSD(T) on a cluster against r²SCAN+rVV10": {"on_each_member's_sign": {"agree": 2, "disagree": 0}, "on_each_pair's_order": {"agree": 1, "disagree": 0}, "mean_difference": 0.045, "mean_absolute_difference_as_percent_of_the_mean_size": 3.5, "mean_absolute_difference_in_changes_between_members_as_percent_of_their_mean_size": 23.9}, "RPBE against r²SCAN+rVV10": {"on_each_member's_sign": {"agree": 2, "disagree": 0}, "on_each_pair's_order": {"agree": 1, "disagree": 0}, "mean_difference": 0.405, "mean_absolute_difference_as_percent_of_the_mean_size": 29.2, "mean_absolute_difference_in_changes_between_members_as_percent_of_their_mean_size": 197.8}}}, {"quantity": "the saddle's energy from the gas, in eV", "methods_and_checks": ["Plane-wave PAW DFT on slabs in the DFT code, with no zero-point terms. A learned potential proposed the structures, r²SCAN+rVV10 converged them, and any other method is a single point on those. This sort of step hasn't been checked against measurements. Where 17 of our saddles' energies from the gas were set against experiments, mostly for small molecules on silicon and metals, r²SCAN+rVV10 was off by 0.38 eV on average (70% of their mean size), and too low in 16. On the same structures the error was 0.30 eV (55%) in rev-vdW-DF2, 0.28 eV (51%) in RPBE. RPBE has no dispersion term, so can put a state that dispersion binds, as it does a large adsorbed molecule, far too high. The methods' agreement is therefore also counted without it. A value “on a cluster” is a hybrid's on the slab, corrected to the named method on a cluster that is cut from it, and so isn't independent of that hybrid's."], "members": [{"member": "Al (monomer)", "note": "Its own record lists a doubt.", "r²SCAN+rVV10": -0.32, "CCSD(T) on a cluster": -0.2, "HSE06-D3(BJ)": -0.33, "rev-vdW-DF2": -0.23, "RPBE": 0.67, "ωB97M-V": -0.33}, {"member": "B", "r²SCAN+rVV10": 1.12, "CCSD(T) on a cluster": 1.14, "HSE06-D3(BJ)": 1.22, "rev-vdW-DF2": 1.25, "RPBE": 2.65, "ωB97M-V": 1.05}], "agreement": {"margin": 0.03, "all methods but CCSD(T) on a cluster and RPBE": {"on_each_member's_sign": {"agree": 2, "disagree": 0}, "on_each_pair's_order": {"agree": 1, "disagree": 0}}, "all methods": {"on_each_member's_sign": {"agree": 1, "disagree": 1}, "on_each_pair's_order": {"agree": 1, "disagree": 0}}, "HSE06-D3(BJ) against r²SCAN+rVV10": {"on_each_member's_sign": {"agree": 2, "disagree": 0}, "on_each_pair's_order": {"agree": 1, "disagree": 0}, "mean_difference": 0.045, "mean_absolute_difference_as_percent_of_the_mean_size": 7.6, "mean_absolute_difference_in_changes_between_members_as_percent_of_their_mean_size": 7.6}, "rev-vdW-DF2 against r²SCAN+rVV10": {"on_each_member's_sign": {"agree": 2, "disagree": 0}, "on_each_pair's_order": {"agree": 1, "disagree": 0}, "mean_difference": 0.11, "mean_absolute_difference_as_percent_of_the_mean_size": 15.3, "mean_absolute_difference_in_changes_between_members_as_percent_of_their_mean_size": 2.8}, "ωB97M-V against r²SCAN+rVV10": {"on_each_member's_sign": {"agree": 2, "disagree": 0}, "on_each_pair's_order": {"agree": 1, "disagree": 0}, "mean_difference": -0.04, "mean_absolute_difference_as_percent_of_the_mean_size": 5.6, "mean_absolute_difference_in_changes_between_members_as_percent_of_their_mean_size": 4.2}, "CCSD(T) on a cluster against r²SCAN+rVV10": {"on_each_member's_sign": {"agree": 2, "disagree": 0}, "on_each_pair's_order": {"agree": 1, "disagree": 0}, "mean_difference": 0.07, "mean_absolute_difference_as_percent_of_the_mean_size": 9.7, "mean_absolute_difference_in_changes_between_members_as_percent_of_their_mean_size": 6.9}, "RPBE against r²SCAN+rVV10": {"on_each_member's_sign": {"agree": 1, "disagree": 1}, "on_each_pair's_order": {"agree": 1, "disagree": 0}, "mean_difference": 1.26, "mean_absolute_difference_as_percent_of_the_mean_size": 175.0, "mean_absolute_difference_in_changes_between_members_as_percent_of_their_mean_size": 37.5}}}, {"quantity": "the adsorption energy, in eV", "methods_and_checks": ["Plane-wave PAW DFT on slabs in the DFT code, with no zero-point terms. A learned potential proposed the structures, r²SCAN+rVV10 converged them, and any other method is a single point on those. This sort of step hasn't been checked against measurements. Where 17 of our saddles' energies from the gas were set against experiments, mostly for small molecules on silicon and metals, r²SCAN+rVV10 was off by 0.38 eV on average (70% of their mean size), and too low in 16. On the same structures the error was 0.30 eV (55%) in rev-vdW-DF2, 0.28 eV (51%) in RPBE. RPBE has no dispersion term, so can put a state that dispersion binds, as it does a large adsorbed molecule, far too high. The methods' agreement is therefore also counted without it. A value “on a cluster” is a hybrid's on the slab, corrected to the named method on a cluster that is cut from it, and so isn't independent of that hybrid's."], "members": [{"member": "Al (monomer)", "note": "Its own record lists a doubt.", "r²SCAN+rVV10": -1.66, "CCSD(T) on a cluster": -1.63, "HSE06-D3(BJ)": -1.72, "rev-vdW-DF2": -1.45, "RPBE": -0.61, "ωB97M-V": -1.66}, {"member": "B", "r²SCAN+rVV10": -0.66, "CCSD(T) on a cluster": -0.64, "HSE06-D3(BJ)": -0.7, "rev-vdW-DF2": -0.56, "RPBE": 0.36, "ωB97M-V": -0.69}], "agreement": {"margin": 0.03, "all methods but CCSD(T) on a cluster and RPBE": {"on_each_member's_sign": {"agree": 2, "disagree": 0}, "on_each_pair's_order": {"agree": 1, "disagree": 0}}, "all methods": {"on_each_member's_sign": {"agree": 1, "disagree": 1}, "on_each_pair's_order": {"agree": 1, "disagree": 0}}, "HSE06-D3(BJ) against r²SCAN+rVV10": {"on_each_member's_sign": {"agree": 2, "disagree": 0}, "on_each_pair's_order": {"agree": 1, "disagree": 0}, "mean_difference": -0.05, "mean_absolute_difference_as_percent_of_the_mean_size": 4.3, "mean_absolute_difference_in_changes_between_members_as_percent_of_their_mean_size": 2.0}, "rev-vdW-DF2 against r²SCAN+rVV10": {"on_each_member's_sign": {"agree": 2, "disagree": 0}, "on_each_pair's_order": {"agree": 1, "disagree": 0}, "mean_difference": 0.155, "mean_absolute_difference_as_percent_of_the_mean_size": 13.4, "mean_absolute_difference_in_changes_between_members_as_percent_of_their_mean_size": 11.0}, "ωB97M-V against r²SCAN+rVV10": {"on_each_member's_sign": {"agree": 2, "disagree": 0}, "on_each_pair's_order": {"agree": 1, "disagree": 0}, "mean_difference": -0.015, "mean_absolute_difference_as_percent_of_the_mean_size": 1.3, "mean_absolute_difference_in_changes_between_members_as_percent_of_their_mean_size": 3.0}, "CCSD(T) on a cluster against r²SCAN+rVV10": {"on_each_member's_sign": {"agree": 2, "disagree": 0}, "on_each_pair's_order": {"agree": 1, "disagree": 0}, "mean_difference": 0.025, "mean_absolute_difference_as_percent_of_the_mean_size": 2.2, "mean_absolute_difference_in_changes_between_members_as_percent_of_their_mean_size": 1.0}, "RPBE against r²SCAN+rVV10": {"on_each_member's_sign": {"agree": 1, "disagree": 1}, "on_each_pair's_order": {"agree": 1, "disagree": 0}, "mean_difference": 1.03, "mean_absolute_difference_as_percent_of_the_mean_size": 89.2, "mean_absolute_difference_in_changes_between_members_as_percent_of_their_mean_size": 3.0}}}, {"quantity": "the reaction energy, in eV", "methods_and_checks": ["Plane-wave PAW DFT on slabs in the DFT code, with no zero-point terms. A learned potential proposed the structures, r²SCAN+rVV10 converged them, and any other method is a single point on those. This sort of step hasn't been checked against measurements. Where 17 of our saddles' energies from the gas were set against experiments, mostly for small molecules on silicon and metals, r²SCAN+rVV10 was off by 0.38 eV on average (70% of their mean size), and too low in 16. On the same structures the error was 0.30 eV (55%) in rev-vdW-DF2, 0.28 eV (51%) in RPBE. RPBE has no dispersion term, so can put a state that dispersion binds, as it does a large adsorbed molecule, far too high. The methods' agreement is therefore also counted without it. A value “on a cluster” is a hybrid's on the slab, corrected to the named method on a cluster that is cut from it, and so isn't independent of that hybrid's."], "members": [{"member": "Al (monomer)", "note": "Its own record lists a doubt.", "r²SCAN+rVV10": -0.97, "HSE06-D3(BJ)": -0.9, "rev-vdW-DF2": -0.85, "RPBE": -0.74, "ωB97M-V": -0.91}, {"member": "B", "r²SCAN+rVV10": -0.32, "CCSD(T) on a cluster": -0.28, "HSE06-D3(BJ)": -0.29, "rev-vdW-DF2": -0.28, "RPBE": -0.42, "ωB97M-V": -0.32}], "agreement": {"margin": 0.03, "all methods but RPBE and CCSD(T) on a cluster": {"on_each_member's_sign": {"agree": 2, "disagree": 0}, "on_each_pair's_order": {"agree": 1, "disagree": 0}}, "all methods": {"on_each_member's_sign": {"agree": 2, "disagree": 0}, "on_each_pair's_order": {"agree": 1, "disagree": 0}}, "HSE06-D3(BJ) against r²SCAN+rVV10": {"on_each_member's_sign": {"agree": 2, "disagree": 0}, "on_each_pair's_order": {"agree": 1, "disagree": 0}, "mean_difference": 0.05, "mean_absolute_difference_as_percent_of_the_mean_size": 7.8, "mean_absolute_difference_in_changes_between_members_as_percent_of_their_mean_size": 6.2}, "rev-vdW-DF2 against r²SCAN+rVV10": {"on_each_member's_sign": {"agree": 2, "disagree": 0}, "on_each_pair's_order": {"agree": 1, "disagree": 0}, "mean_difference": 0.08, "mean_absolute_difference_as_percent_of_the_mean_size": 12.4, "mean_absolute_difference_in_changes_between_members_as_percent_of_their_mean_size": 12.3}, "ωB97M-V against r²SCAN+rVV10": {"on_each_member's_sign": {"agree": 2, "disagree": 0}, "on_each_pair's_order": {"agree": 1, "disagree": 0}, "mean_difference": 0.03, "mean_absolute_difference_as_percent_of_the_mean_size": 4.7, "mean_absolute_difference_in_changes_between_members_as_percent_of_their_mean_size": 9.2}, "RPBE against r²SCAN+rVV10": {"on_each_member's_sign": {"agree": 2, "disagree": 0}, "on_each_pair's_order": {"agree": 1, "disagree": 0}, "mean_difference": 0.065, "mean_absolute_difference_as_percent_of_the_mean_size": 25.6, "mean_absolute_difference_in_changes_between_members_as_percent_of_their_mean_size": 50.8}}}]}